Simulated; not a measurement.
{"formula": "Sc3Au2Zn4", "space_group": "C2/m", "property": "Mössbauer parameters", "of": {"nucleus": "197Au"}, "method": {"name": "r²SCAN", "program": "dft", "known_error": "Those of linear gold(I) were 11 to 38% too small, and those of square-planar gold(III) up to 1.9 mm/s off, most of all where the measured one is near zero."}, "notes": ["Spin–orbit coupling is left out, which can move the gradients at and beside Au. In our tests it moved some heavy elements' by next to nothing, and Bi's in Bi₂Se₃ by over half.", "The line was fitted to shifts from −1.47 to +2.45 mm/s, so one outside that range may be further off."], "values": {"sites": {"Au": {"isomer_shift_mm_per_s": null, "quadrupole_splitting_mm_per_s": 3.73, "Vzz_1e21_V_per_m2": 35.1, "asymmetry": 0.09, "Vzz_axis": "at 88° to its shortest bond (to Zn)"}}}, "structure": {"cell": {"a": 9.893, "b": 4.408, "c": 8.239, "beta": 118.38}, "sites": [["Sc", "2a", 0, 0, 0], ["Sc", "4i", 0.3303, 0, 0.3376], ["Au", "4i", 0.3929, 0, 0.7276], ["Zn", "4i", 0.0544, 0, 0.3932], ["Zn", "4i", 0.2835, 0, 0.9568]], "relaxed_in": "r²SCAN", "starting_structure": "a calculated one from the Alexandria database"}, "ground_state": {"method": "r²SCAN", "program": "dft", "energy_above_hull_meV_per_atom": 2, "magnetic_order": "none"}, "notes_on_the_results": {"notes": ["The parameters are for atoms at rest. Velocities are for the γ ray of 77.3 keV. The splitting has the sign of eQVzz, for the ground level's tabulated quadrupole moment Q of +547 mb (Stone, IAEA, INDC(NDS)-0833, 2021).", "At Au the isomer shift comes out as +4.91 mm/s.", "By Löwdin's projections in the DFT code, Au's d orbitals hold 9.63 electrons, and dxy + dx²−y² − (dxz + dyz)/2 − dz² is −0.03, with z along the axis of Vzz. These counts move charge from anions to cations, so they compare only between sites with like neighbours, and to about 0.03 electron. A positive imbalance makes Vzz more positive, but uneven p orbitals, which aren't counted, often outweigh it.", "The isomer shift is against a source in Pt, from the density at the nucleus by a straight line that is fitted to the measured shifts of 12 sites. It misses those by nearly a fifth of their range, so the shift isn't given as a value."]}, "run_times": {"this_property": ["r²SCAN single point with electric field gradients (9 atoms, 3,000 k-points): 2.5 min on 16 vCPUs (Intel Xeon).", "r²SCAN single point with electric field gradients on a coarser k-mesh as a check (9 atoms, 1,344 k-points): 40 s on 4 vCPUs (Intel Xeon).", "r²SCAN single point (9 atoms, 576 k-points): 17 s on 16 vCPUs (AMD EPYC).", "Together these used 48 vCPU-minutes."]}}